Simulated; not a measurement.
{"material": "amorphous Si₉₃Zr₇ oxide", "family": "silicate glasses and oxynitrides", "design": {"base": "Si", "second": "Zr", "second_percent": 7, "third": null, "third_percent": 0, "fourth": null, "fourth_percent": 0, "nitrogen": 0}, "nominal_atomic_percent": {"O": 66.67, "Si": 31.0, "Zr": 2.33}, "method": "One cell of this glass, which learned potentials quenched from the melt and DFT then relaxed. One cell's values scatter about the glass's. Springs kept the hot anions from pairing. So fast a quench leaves more disorder than a real glass has, and the composition may really crystallise or unmix. VASP then calculated the cells in r²SCAN+rVV10 at one k-point, without spin. A cell counts as relaxed if no force is over 0.15 eV/Å. A learned potential proposes how the ions follow a strain or a field, and directions in which it slides are pinned. That can leave one cell's modulus a fifth too high. The moduli are Voigt's averages, an upper bound. Neighbours are counted within 1.32 times the cation's usual distance to its three nearest anions, and their means are over the cations. The mean bond length averages each kind of bond's median. The formation energy is from the elements' crystals and molecules, whose runs had their own cutoff and k-meshes, with no correction. The electrons' responses are plain r²SCAN's. The spectrum is of independent electrons on a finer mesh, with the empty bands raised by HSE06's shift. Tauc's line is fitted where α is 30,000 to 100,000 per cm, and no gap is given where it ends well below the cells' lowest transitions. The index is at 633 nm, from ε∞ in a finite field, with that spectrum's dispersion.", "check_against_measurements": {"summary": "Against measurements on dense films and bulk glasses of oxides and oxynitrides, this method's mean error, and its root-mean-square error in a change, were: density 1% low and 5% (45 cases); Young's modulus 18% low and 21% (29 cases); index 1% high and 3% (34 cases); dielectric constant κ 3% low and 37% (76 cases); Tauc gap 13% low and 23% (31 cases, and 1 with no value). Over amorphous materials of all sorts, they were 1% high and 2% for 50 bond lengths, and 1% high and 13% for 53 coordination numbers. No formation energy or thermal conductivity was compared.", "properties": {"density": {"bar": "met", "least_change_taken_as_resolved": "12%"}, "Young's modulus": {"bar": "missed, with an error in a change of 21% (23% among films), against a bar of 11% and 64% for predicting no change", "least_change_taken_as_resolved": "26%"}, "refractive index": {"bar": "missed, with an error in a change of 4.1% among films, against a bar of 3.5% and 19% for predicting no change", "least_change_taken_as_resolved": "7%"}, "dielectric constant κ": {"bar": "missed, with an error in a change of 37% (45% among films), against a bar of 15% and 90% for predicting no change", "least_change_taken_as_resolved": "57%"}, "Tauc gap": {"bar": "missed, with an error in a change of 23%, against a bar of 9% and 39% for predicting no change", "least_change_taken_as_resolved": "26%"}, "mean bond length": {"bar": "missed, with an error in a change of 2.7% among films, against a bar of 2% and 22% for predicting no change", "least_change_taken_as_resolved": "4%"}, "mean coordination number": {"bar": "missed, with an error in a change of 13% (15% among films), against a bar of 10% and 69% for predicting no change", "least_change_taken_as_resolved": "17%"}}}, "atoms_in_the_cell": {"O": 66, "Si": 31, "Zr": 2}, "density_g_per_cm3": 2.212, "youngs_modulus_gpa": 50.981, "mean_coordination": 4.0, "mean_bond_length_angstrom": 1.64, "formation_energy_ev_per_atom": -2.993, "static_dielectric_constant": 3.739, "refractive_index": 1.461, "bulk_modulus_gpa": 30.259, "shear_modulus_gpa": 20.908, "electronic_dielectric_constant": 2.112, "hse06_gap_between_levels_at_gamma_ev": 6.984, "failures": [], "structure_from_the_learned_potential": {"cubic_cell_side_angstrom": 11.675, "positions_angstrom": {"O": [[9.489, 9.156, 9.286], [0.09, 5.514, 9.799], [9.973, 5.062, 5.436], [5.36, 1.612, 0.88], [9.512, 7.614, 5.572], [7.016, 7.046, 3.822], [7.916, 5.887, 6.818], [5.385, 9.166, 10.541], [2.011, 4.306, 11.265], [0.383, 9.189, 11.347], [10.388, 6.425, 7.681], [8.21, 9.25, 2.401], [7.426, 4.706, 11.416], [10.012, 11.073, 1.873], [2.825, 9.295, 10.307], [2.531, 9.285, 7.316], [0.839, 8.207, 9.021], [7.641, 5.022, 2.276], [11.641, 8.923, 6.637], [7.734, 2.556, 1.268], [5.801, 4.38, 6.42], [7.256, 1.029, 10.817], [9.092, 9.83, 6.791], [8.409, 11.367, 3.884], [11.599, 3.113, 4.94], [9.084, 5.796, 9.822], [2.929, 6.822, 6.572], [8.154, 3.268, 6.992], [4.619, 7.847, 8.362], [10.349, 1.76, 6.852], [9.776, 0.037, 10.642], [0.57, 3.19, 1.458], [7.376, 11.609, 1.474], [0.104, 5.684, 0.749], [11.421, 0.619, 4.596], [7.191, 0.623, 6.093], [4.658, 8.707, 5.874], [9.763, 4.097, 1.1], [6.444, 7.523, 1.585], [3.167, 4.226, 6.287], [11.27, 4.993, 3.174], [1.924, 6.933, 11.051], [8.951, 1.978, 9.125], [6.429, 1.5, 4.052], [10.58, 9.581, 4.431], [6.594, 6.89, 10.016], [5.077, 5.489, 2.453], [0.456, 10.67, 8.549], [7.013, 8.879, 8.352], [1.394, 10.333, 2.348], [9.148, 2.034, 4.596], [4.546, 3.605, 4.18], [3.405, 9.624, 3.746], [3.603, 0.073, 2.132], [6.879, 4.601, 8.85], [7.988, 11.243, 8.752], [0.9, 5.482, 5.505], [10.351, 3.941, 8.335], [5.974, 9.474, 3.654], [2.764, 1.925, 0.46], [4.837, 11.247, 5.244], [4.749, 1.985, 6.189], [2.98, 4.006, 2.071], [3.068, 5.741, 4.12], [3.674, 9.365, 1.089], [4.084, 11.424, 11.233]], "Si": [[10.645, 1.858, 5.254], [8.486, 10.842, 2.352], [2.506, 5.581, 5.641], [9.429, 6.246, 6.379], [10.202, 9.031, 5.892], [1.513, 8.386, 10.504], [3.948, 0.853, 0.75], [11.377, 4.691, 4.752], [4.563, 3.548, 5.8], [3.898, 4.701, 3.186], [4.05, 9.795, 11.224], [6.926, 8.42, 2.894], [7.163, 4.52, 7.258], [6.93, 1.284, 0.698], [2.104, 3.331, 0.895], [1.031, 5.592, 11.104], [9.45, 2.716, 7.806], [11.227, 4.466, 1.656], [8.486, 0.633, 9.858], [5.901, 8.191, 9.323], [7.492, 5.536, 10.027], [8.372, 9.753, 8.259], [7.899, 1.015, 4.641], [6.528, 6.152, 2.512], [3.695, 8.165, 7.057], [8.15, 4.095, 1.06], [4.732, 9.749, 4.651], [0.987, 9.311, 7.816], [10.404, 5.431, 8.954], [2.999, 10.239, 2.307], [5.693, 0.912, 5.435]], "Zr": [[10.922, 10.217, 10.074], [11.399, 10.861, 3.255]]}}, "structure_relaxed_by_dft": {"cubic_cell_side_angstrom": 11.655, "positions_angstrom": {"O": [[9.488, 9.143, 9.252], [0.083, 5.509, 9.791], [9.938, 5.052, 5.432], [5.347, 1.624, 0.889], [9.483, 7.611, 5.551], [7.005, 7.036, 3.829], [7.888, 5.889, 6.816], [5.392, 9.156, 10.523], [2.006, 4.275, 11.236], [0.384, 9.141, 11.326], [10.362, 6.437, 7.667], [8.212, 9.228, 2.397], [7.406, 4.699, 11.41], [9.996, 11.067, 1.85], [2.823, 9.284, 10.289], [2.531, 9.281, 7.291], [0.867, 8.163, 8.983], [7.621, 4.999, 2.291], [11.617, 8.914, 6.613], [7.742, 2.538, 1.273], [5.772, 4.385, 6.408], [7.228, 1.032, 10.798], [9.074, 9.834, 6.762], [8.397, 11.347, 3.879], [11.589, 3.114, 4.942], [9.067, 5.781, 9.808], [2.926, 6.809, 6.573], [8.127, 3.265, 6.962], [4.61, 7.838, 8.355], [10.319, 1.746, 6.836], [9.748, 0.052, 10.633], [0.556, 3.18, 1.462], [7.347, 11.579, 1.475], [0.133, 5.679, 0.758], [11.416, 0.612, 4.586], [7.198, 0.624, 6.088], [4.667, 8.676, 5.864], [9.748, 4.112, 1.093], [6.445, 7.502, 1.581], [3.14, 4.209, 6.281], [11.244, 4.997, 3.177], [1.95, 6.907, 11.019], [8.925, 1.994, 9.11], [6.419, 1.505, 4.048], [10.557, 9.577, 4.403], [6.589, 6.879, 9.997], [5.059, 5.489, 2.464], [0.448, 10.641, 8.547], [7.005, 8.87, 8.329], [1.402, 10.306, 2.306], [9.146, 2.039, 4.567], [4.522, 3.589, 4.176], [3.396, 9.596, 3.75], [3.62, 0.059, 2.144], [6.864, 4.582, 8.839], [7.974, 11.235, 8.728], [0.88, 5.487, 5.518], [10.329, 3.947, 8.296], [5.968, 9.463, 3.637], [2.739, 1.898, 0.479], [4.843, 11.22, 5.245], [4.749, 1.979, 6.193], [2.966, 4.001, 2.064], [3.045, 5.726, 4.12], [3.694, 9.333, 1.091], [4.083, 11.404, 11.222]], "Si": [[10.637, 1.853, 5.242], [8.473, 10.824, 2.346], [2.487, 5.573, 5.646], [9.399, 6.248, 6.367], [10.181, 9.026, 5.867], [1.522, 8.356, 10.472], [3.944, 0.849, 0.762], [11.349, 4.691, 4.756], [4.539, 3.537, 5.797], [3.878, 4.692, 3.184], [4.053, 9.775, 11.204], [6.924, 8.404, 2.89], [7.137, 4.516, 7.243], [6.913, 1.282, 0.702], [2.09, 3.314, 0.896], [1.044, 5.575, 11.08], [9.424, 2.717, 7.782], [11.21, 4.469, 1.659], [8.463, 0.646, 9.838], [5.899, 8.18, 9.304], [7.475, 5.521, 10.015], [8.364, 9.746, 8.234], [7.893, 1.023, 4.63], [6.516, 6.137, 2.52], [3.692, 8.153, 7.048], [8.136, 4.084, 1.068], [4.732, 9.725, 4.648], [0.984, 9.291, 7.797], [10.386, 5.431, 8.932], [3.009, 10.205, 2.304], [5.694, 0.909, 5.436]], "Zr": [[10.901, 10.206, 10.081], [11.393, 10.846, 3.227]]}}, "run_times": ["melt and quench on the learned potential PET-MAD-S 1.6, 4 runs (99 atoms): 3,084 to 6,735 s each on 4 vCPUs (AMD EPYC, Intel Xeon).", "r²SCAN+rVV10 relaxation in VASP, 6 runs (99 to 102 atoms): 263 to 1,087 s each on 16 vCPUs (AMD EPYC, Intel Xeon).", "r²SCAN response to a field in VASP, 4 runs (99 to 102 atoms): 866 to 1,600 s each on 16 vCPUs (AMD EPYC, Intel Xeon).", "r²SCAN response to a field in VASP (again, by damped steps, as the Born charges had missed their sum rule), 3 runs (99 to 102 atoms): 1,029 to 1,509 s each on 16 vCPUs (AMD EPYC, Intel Xeon).", "r²SCAN+rVV10 force constants in VASP, 4 runs (99 to 102 atoms): 433 to 646 s each on 16 vCPUs (AMD EPYC, Intel Xeon).", "r²SCAN+rVV10 elastic constants in VASP, 6 runs (99 to 102 atoms): 667 to 1,423 s each on 16 vCPUs (AMD EPYC, Intel Xeon).", "HSE06 levels in VASP, 4 runs (99 to 102 atoms): 161 to 194 s each on 16 vCPUs (AMD EPYC, Intel Xeon).", "r²SCAN optical spectrum in VASP, 4 runs (99 to 102 atoms): 420 to 1,074 s each on 16 vCPUs (AMD EPYC, Intel Xeon).", "melt and quench on the learned potential PET-MAD-S 1.6 (with VASP's single points, to correct its pressure), 2 runs (102 atoms): 6,903 to 7,584 s each on 4 vCPUs (AMD EPYC)."]}